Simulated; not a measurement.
{"formula": "La2GdMg3Pt2Au", "space_group": "Amm2", "property": "electric field gradients and quadrupole couplings", "method": {"name": "r²SCAN", "program": "dft", "known_error": "These runs use the DFT code's usual PAW data, as the ground state did."}, "notes": ["The gradients are for atoms at rest. Vzz is the tensor's principal value of largest size. A coupling is the size of eQVzz/h, for the isotope's tabulated quadrupole moment Q (Stone, IAEA, INDC(NDS)-0833, 2021). A site's number counts its element's sites in the structure's order.", "Spin–orbit coupling is left out, which can move the gradients at and beside Gd, Pt and Au. In our tests it moved some heavy elements' by next to nothing, and Bi's in Bi₂Se₃ by over half.", "The gradient at Gd is less sure than the known error says: in our tests on three metals, Gd's was 0.4 to 1.6 times the measured one.", "We haven't compared a gradient at Pt with measurement, so the known error doesn't cover it.", "The gradients are those of the magnetic state, whose order, uneven filling of the orbitals or slight distortion can give a site a gradient or an asymmetry that the structure's symmetry forbids. Where it makes a site's atoms differ, the largest is given. An NQR line leaves out the hyperfine field of that order, which would split it.", "The remaining notes are on the crystal's structure and ground state.", "r²SCAN can choose the wrong magnetic order in a metal."], "caution": "Some of these results are doubtful; see the notes after them.", "structure": {"cell": {"a": 4.128, "b": 13.334, "c": 7.626}, "sites": [["La", "4d", 0, 0.2106, 0], ["Gd", "2a", 0, 0, 0.3728], ["Mg", "2b", 0.5, 0, 0.0362], ["Mg", "4e", 0.5, 0.1181, 0.6646], ["Pt", "4e", 0.5, 0.1627, 0.2915], ["Au", "2a", 0, 0, 0.7843]], "relaxed_in": "r²SCAN", "starting_structure": "a calculated one from the Open Quantum Materials Database"}, "values": {"sites": {"La": {"Vzz_1e21_V_per_m2": -3.75, "asymmetry": 0.86, "isotope": "139La", "quadrupole_coupling_size_MHz": 18.7, "highest_NQR_line_MHz": 3.69}, "Gd": {"Vzz_1e21_V_per_m2": -7.19, "asymmetry": 0.43, "isotope": "155Gd", "quadrupole_coupling_size_MHz": 221, "highest_NQR_line_MHz": 114}, "Mg1": {"Vzz_1e21_V_per_m2": -0.7, "asymmetry": 0.73, "isotope": "25Mg", "quadrupole_coupling_size_MHz": 3.37, "highest_NQR_line_MHz": 0.932}, "Mg2": {"Vzz_1e21_V_per_m2": 0.5, "asymmetry": 0.45, "isotope": "25Mg", "quadrupole_coupling_size_MHz": 2.39, "highest_NQR_line_MHz": 0.692}, "Pt": {"Vzz_1e21_V_per_m2": 27.3, "asymmetry": 0.28}, "Au": {"Vzz_1e21_V_per_m2": 7.03, "asymmetry": 0.22, "Vzz_axis": "along a", "isotope": "197Au", "quadrupole_coupling_size_MHz": 93.0, "highest_NQR_line_MHz": 46.8}}}, "ground_state": {"method": "r²SCAN", "program": "dft", "energy_above_hull_meV_per_atom": 5, "magnetic_order": "antiferromagnetic"}, "notes_on_the_results": {"notes": ["By Löwdin's projections in the DFT code, Au's d orbitals hold 9.72 electrons, and dxy + dx²−y² − (dxz + dyz)/2 − dz² is −0.04, with z along the axis of Vzz. These counts move charge from anions to cations, so they compare only between sites with like neighbours, and to about 0.03 electron. A positive imbalance makes Vzz more positive, but uneven p orbitals, which aren't counted, often outweigh it.", "The gradient at Pt is what is left of large parts that cancel.", "The gradient at Au is less sure than the known error says. Those of linear gold(I) were 11 to 38% too small, and those of square-planar gold(III) up to 1.9 mm/s off, most of all where the measured one is near zero.", "At La, Gd, Mg1, Mg2 and Pt, a coarser mesh of k-points may change the gradient by up to a quarter, or by 0.04 × 10²¹ V/m² where it is small.", "Where the asymmetry is near 1, Vzz's sign and axis say little."]}, "run_times": {"this_property": ["r²SCAN single point with electric field gradients (18 atoms, 480 k-points, spin-polarised): 11 min on 16 vCPUs (Intel Xeon).", "r²SCAN single point with electric field gradients on a coarser k-mesh as a check (18 atoms, 245 k-points, spin-polarised): 6.0 min on 16 vCPUs (Intel Xeon).", "r²SCAN single point (18 atoms, 240 k-points, spin-polarised): 2.9 min on 16 vCPUs (AMD EPYC).", "Together these used 5.3 vCPU-hours."]}}